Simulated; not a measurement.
{"formula": "Dy4Te3S4", "space_group": "C2/m", "property": "large polarons", "method": {"name": "r²SCAN+rVV10, by Fröhlich's model and Feynman's solution of it, from the band masses, the Born charges and the vibrations at Γ, with the response to a field in r²SCAN", "program": "our DFT code", "known_error": "In our tests on six simple semiconductors and halides, the electrons' coupling lay within 20% of the value that follows from measurements in five (listed by Devreese, arXiv:cond-mat/0004497) and was half of it in CuCl (whose measured phonon we took from memory), and holes, edges of d or f bands and compounds of Pb, Bi or Po weren't tested; none of those tests used our PAW files with 4f in the core."}, "notes": ["Spin–orbit coupling is left out. Where an edge is made of the levels of Te, other than s levels, it can change that carrier's mass severalfold, and the other values change with the mass.", "With 4f held in the core, the band edges are those of the other electrons, and the real crystal may have a 4f level between them.", "Masses are in electron masses, at the polar phonons' energy from each band edge, and α is the Fröhlich coupling. The model leaves out short-range forces, which can trap a carrier whatever its α.", "Here k is in the reciprocal vectors of the cell that is given.", "The remaining notes are on the crystal's structure and ground state.", "Dy is calculated as trivalent, with its 4f electrons held in the core, so their moment and levels are left out. Its PAW file is pslibrary's, regenerated with an added f projector that was set by agreement with VASP.", "The gap in r²SCAN+rVV10 is typically 20 to 30% too narrow, by our tests.", "The ground state's values with spin–orbit coupling are our DFT code's without it, plus the changes that VASP finds in r²SCAN, since our DFT code can't add it with our PAW files that hold 4f electrons in the core."], "caution": "Some of these results are doubtful; see the notes after them.", "values": {"electron_frohlich_coupling": null, "electron_polaron_binding_meV": null, "electron_polaron_mass_m_e": null, "hole_frohlich_coupling": null, "hole_polaron_binding_meV": null, "hole_polaron_mass_m_e": null, "mean_longitudinal_polar_phonon_meV": null}, "structure": {"cell": {"a": 6.693, "b": 13.771, "c": 6.68, "beta": 103.2}, "sites": [["Dy", "8j", 0.2394, 0.3394, 0.744], ["Te", "2a", 0, 0, 0], ["Te", "4i", 0.3673, 0, 0.6348], ["S", "4g", 0, 0.2824, 0], ["S", "4h", 0, 0.2113, 0.5]], "relaxed_in": "r²SCAN+rVV10", "starting_structure": "a calculated one from the Materials Project"}, "ground_state": {"method": "r²SCAN+rVV10", "program": "our DFT code", "energy_above_hull_meV_per_atom": 0, "magnetic_order_without_4f_moments": "none"}, "notes_on_the_results": {"notes": ["A polar vibration is so soft that the coupling depends on small errors in the forces. The lowest polar one lies at 6 cm⁻¹, and its kinetic energy is 93% Te. Adding (2.5 meV)² to the square of each vibration's energy changes the coupling by more than our limit of 8%.", "ε∞ is 7.75 and ε₀ is too large to be sure of, and 1/ε∞ − 1/ε₀, as a mean over directions, is 0.111. The longitudinal polar modes that screen most lie between 2 and 36 meV. One mean stands for them only roughly. Of all this, only ε∞ counts as a value.", "Electrons, at the zone-boundary point k = (0, 0, 0.5): the conductivity mass is 0.35, and α uses ⟨√m⟩² = 0.58. Summed over the polar modes, α is 3.80, and with a mean phonon of 9 meV the length √(ħ/2mω) is 26.3 Å. The polaron is bound by 38.1 meV, and its mass is 4.3. With the band's anisotropy, the coupling is taken to add to the polaron's mass as α = 6.79 would in a round band. By direction and band, the masses run from about 0.13 to 2.5 or more, so one mass stands for them only roughly. The polaron's mass is unsure, since at so strong a coupling it rises steeply with any error in α, and the carrier may trap itself. Another valley at a point near k = (0.55, 0.06, 0.04), 0.09 eV further from the gap, is left out. None of these numbers for the electrons counts as a value, since they rest on that soft vibration.", "Holes, at the zone-boundary point k = (0.5, 0.5, 0): the conductivity mass is 0.52, and α uses ⟨√m⟩² = 0.56. Summed over the polar modes, α is 3.98, and with a mean phonon of 9 meV the length √(ħ/2mω) is 27.9 Å. The polaron is bound by 37.1 meV, and its mass is 1.5. None of these numbers for the holes counts as a value, since they rest on that soft vibration, and since in r²SCAN+rVV10 another valley at a point near k = (0, 0.39, 0.5), or a flat stretch of the band, lies within 0.05 eV of their edge, and the model leaves that out.", "The lowest vibration at Γ, at 6 cm⁻¹, is too near zero to tell whether the crystal would distort."]}, "run_times": {"this_property": ["Our DFT code, r²SCAN+rVV10 finite-difference Γ-point phonons with their ground state (11 atoms, 60 k-points): 5.3 min on 16 vCPUs (AMD EPYC).", "Our DFT code, r²SCAN DFPT permittivity and Born charges with their ground state (11 atoms, 60 k-points, 96-point k-mesh for the field's response in a reduced basis, 1,280-point k-mesh for the sum of the electric susceptibility): 3.3 min on 16 vCPUs (AMD EPYC).", "Our DFT code, r²SCAN+rVV10 single point with band energies, 2 runs (11 atoms, 36 k-points): 19 s (bands at 105 k-points) and 23 s (bands at 189 k-points) on 16 vCPUs (Intel Xeon).", "Our DFT code, r²SCAN+rVV10 single point with band energies, 6 runs (11 atoms, 36 k-points): from 12 s (bands at 1 k-point) to 29 s (bands at 30 k-points) on 4 vCPUs (Intel Xeon), summing to 2.4 min.", "Together these used 2.6 vCPU-hours."]}}